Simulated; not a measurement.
{"formula": "NaCeTe2", "space_group": "R-3m", "property": "magnetic ground state among collinear orders", "method": {"name": "r²SCAN+rVV10", "program": "dft", "known_error": "On compounds of Ce, Yb and the actinides in our tests, it told rightly whether a magnet has a net moment or is an antiferromagnet in 29 of 41, and gave moments to 30 of 43 that have no magnetic order. Its competing phases and elements may have used any of our builds. Put on one zero, their energies agreed within 0.13 meV per atom in nine of ten, but about one magnetic run in fifty ended in another state."}, "notes": ["The moments are spins alone, and a site's is that within a sphere whose radius is about 0.4 of its atom's shortest bond.", "The values with spin–orbit coupling rest on a further run, with no atom moved and the spins started along c. All the others leave it out. A small change in Ce's spin doesn't show that the coupling matters little.", "r²SCAN leaves the 4f electron of trivalent Ce at the Fermi level, which can make an insulator a metal. A partly filled 4f shell has several states in r²SCAN, and a calculation can end in one that is up to 0.1 eV per atom above the lowest.", "The moment on Ce is the spin alone, without the orbital moment, which opposes the spin and is usually larger."], "caution": "Some of these results are doubtful; see the notes after them.", "structure": {"cell": {"a": 4.578, "c": 22.165}, "sites": [["Na", "3a", 0, 0, 0], ["Ce", "3b", 0, 0, 0.5], ["Te", "6c", 0, 0, 0.2478]], "relaxed_in": "r²SCAN+rVV10", "starting_structure": "a calculated one from the Open Quantum Materials Database"}, "values": {"magnetic_order": "antiferromagnetic", "kind_of_order_is_decided_in_this_method": false, "net_moment_μB_per_formula_unit": 0.0, "site_moments_μB": {"Ce": [1.04, -1.04]}, "with_spin_orbit": {"sizes_of_spin_moments_μB": {"Ce": 1.03}}, "without_it_on_the_same_k_points": {"sizes_of_spin_moments_μB": {"Ce": 1.04}}, "list_of_orders": [{"order": "the ground state's order (spins opposed in 2/3 of the Ce–Ce pairs at 4.55 Å and 1/3 at 7.87 Å)", "energy_meV_per_magnetic_atom": -273}, {"order": "spins opposed in 2/3 of the Ce–Ce pairs at 4.55 Å and 2/3 at 7.87 Å", "energy_meV_per_magnetic_atom": -273}, {"order": "spins opposed in none of the Ce–Ce pairs at 4.55 Å and all at 7.87 Å", "energy_meV_per_magnetic_atom": -272}, {"order": "parallel spins", "energy_meV_per_magnetic_atom": 0}]}, "ground_state": {"method": "r²SCAN+rVV10", "program": "dft", "energy_above_hull_meV_per_atom": 0}, "notes_on_the_results": {"notes": ["By their coarse meshes of k-points, the list's energies can be several meV off.", "The magnetic order is undecided, since the states that were compared may fill their orbitals differently. The values are for the one that ends lowest. Spins are opposed in 2/3 of the Ce–Ce pairs at 4.58 Å. The spins form alternating (101) layers, 3.9 Å apart.", "This is the lowest state found from nine collinear starts. The list's distances and energies, per Ce, are from rougher runs with fewer k-points, on the structure relaxed from parallel spins. With the two compared states relaxed and with the full k-points, this state lies 275 meV per Ce below parallel spins. The list leaves out the state without moments, which lies at +389. In the list, the state at 0 is a metal.", "Started afresh as the opposed orders were, parallel spins lie at −165 meV per Ce too, with another filling of the orbitals. So the differences from parallel spins in the list aren't couplings of the spins, and the order is in doubt.", "The starting structure's symmetry leaves electrons in a partly filled degenerate level, which this order's lower symmetry splits. Parallel spins weren't found with it split alike, so the difference between the two isn't a coupling of spins alone.", "Spin–orbit coupling, which the search of orders leaves out, splits an f shell's levels by itself, so the real crystal may gain nothing by distorting.", "Beside the open 4f shell of trivalent Ce, the gap in r²SCAN+rVV10 usually opens at the 4f levels, and one of this size was typically a third of HSE06's in our tests."]}}